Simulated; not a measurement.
{"series": "Si between the atoms in GaN, at each charge, as a scatterer of heat", "what_changes": "the charge", "about": "These values are gathered from the members' own records, and the series may have further members that aren't given here. A pair of members is compared in the methods that have both. The methods disagree on it if two put it in opposite orders, each by more than any stated margin, and it's otherwise too close to tell if one is within that margin. Signs are counted likewise. A percentage is null where the mean size is within the margin. Agreement between methods doesn't show that they're right.", "quantities": [{"quantity": "the thermal resistivity that 1e20 defects per cm³ add at 300 K, in m K/kW"}, {"quantity": "the fall in the conductivity, as a mean over directions, at 300 K with 1e20 defects per cm³, in per cent"}]}